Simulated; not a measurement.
{"formula": "TbVO4", "space_group": "I4_1/amd", "property": "relaxed structure and ground state", "method": {"name": "revPBE+D3", "program": "our DFT code", "in_general": "The crystal is relaxed with density functional theory in our DFT code, a plane-wave PAW code, using revPBE+D3, with spin. That is revPBE, a GGA functional, with the D3(BJ) correction for dispersion forces. DFT starts from a learned potential's guess (PET-MAD or PET-OMat) where that lies near the starting structure, and from the starting structure too where the guess goes far. A few collinear magnetic orders are tried wherever a moment survives, and the relaxation keeps the starting symmetry unless such an order lowers it. All this is at 0 K, for perfectly ordered crystals, without zero-point energy, spin–orbit coupling or a Hubbard U.", "caveats": ["Holding 4f in the core can leave false steps in formation energy against La and Lu, which keep it in the valence. We haven't measured them in revPBE+D3. A frozen 4f shell overstates the lanthanides' contraction. In our r²SCAN tests against measured cells, insulators' volumes were typically 2% too large with Pr or Nd and 1 to 2% too small with Dy to Tm, against 0.5% too large with Y, La or Lu.", "Tb's filled 4f level can really lie above the anions' bands, and narrow the gap greatly. Tb₂O₃'s measured optical gap is 3.8 eV (quoted by Gillen et al., arXiv:1208.0503), while in our test HSE06 gave 5.1 with that shell frozen.", "Our PAW files hold the 4f electrons of Tb in the core, as those of a trivalent ion, so its 4f moments and levels are left out unless a method treats that shell by name."]}, "notes": ["Tb is calculated as trivalent, with its 4f electrons held in the core, so their moment and levels are left out. Its PAW file is pslibrary's, regenerated by Quantum ESPRESSO 7.5's atomic code with an added f projector that was set by agreement with VASP."], "structure": {"origin_choice": 2, "cell": {"a": 7.179, "c": 6.32}, "sites": [["Tb", "4a", 0, 0.75, 0.125], ["V", "4b", 0, 0.25, 0.375], ["O", "16h", 0, 0.0657, 0.202]], "relaxed_in": "revPBE+D3", "starting_structure": "a measured one from the Crystallography Open Database", "before_relaxation": {"space_group": "I4_1/amd", "origin_choice": 2, "cell": {"a": 7.177, "c": 6.329}, "sites": [["Tb", "4a", 0, 0.75, 0.125], ["V", "4b", 0, 0.25, 0.375], ["O", "16h", 0, 0.065, 0.201]]}}, "values": {"volume_Å3_per_atom": 13.57, "density_g_per_cm3": 5.59, "formation_energy_eV_per_atom": -2.937, "band_gap_eV": 2.95, "least_direct_gap_eV": 2.95, "magnetic_order_without_4f_moments": "none"}, "measured": ["Measured at an unlisted temperature: a = 7.177 Å and c = 6.329 Å (Fuess and Kallel, Journal of Solid State Chemistry 5, 11, 1972; COD 1526059). The relaxed volume is 0.1% smaller. In the measured cell, the relaxed fractional coordinates put every atom within 0.01 Å of its measured place."], "notes_on_the_results": {"notes": ["Relaxed TbVO₄: space group I4_1/amd, 12 atoms in the primitive cell, 13.57 Å³ per atom, 5.59 g/cm³", "Neighbours: Tb has 8 O (4 at 2.32 and 4 at 2.45 Å) [distorted TbO₈ triangular dodecahedron]. V has 4 O at 1.72 Å [VO₄ tetrahedron, angles 101 to 114°]. O has 1 V at 1.72 Å and 2 Tb at 2.32 and 2.45 Å. The shortest Tb–V distance is 3.16 Å, Tb–Tb 3.92 Å and V–V 3.92 Å.", "Formation energy: −2.937 eV per atom, from hcp Tb (space group P6_3/mmc), bcc V (space group Im-3m) and O₂ molecules.", "Holding 4f in the core can leave false steps in formation energy against La and Lu, which keep it in the valence. We haven't measured them in revPBE+D3. A frozen 4f shell overstates the lanthanides' contraction. In our r²SCAN tests against measured cells, insulators' volumes were typically 2% too large with Pr or Nd and 1 to 2% too small with Dy to Tm, against 0.5% too large with Y, La or Lu. Tb's filled 4f level can really lie above the anions' bands, and narrow the gap greatly. Tb₂O₃'s measured optical gap is 3.8 eV (quoted by Gillen et al., arXiv:1208.0503), while in our test HSE06 gave 5.1 with that shell frozen.", "Magnetism: no moments survive from a start with parallel spins. Tb's 4f moment is left out, since its 4f electrons are held in the core.", "Band gap (revPBE+D3): 2.95 eV, direct, at Γ."]}, "run_times": {"this_calculation": ["Our DFT code, revPBE+D3 single point, 2 runs (12 atoms): 4 s (256 k-points) and 17 s (4×4×4 k-mesh, spin-polarised) on 4 vCPUs.", "Our DFT code, revPBE+D3 relaxation (12 atoms, 4×4×4 k-mesh, 7 steps): 36 s on 4 vCPUs (Intel Xeon).", "Our DFT code, revPBE+D3 single point with band energies, 3 runs (12 atoms, 4×4×4 k-mesh): from 3 s (bands at 10 k-points) to 12 s (bands at 60 k-points) on 4 vCPUs, summing to 21 s.", "s-dftd3, D3 dispersion energies at several volumes (12 atoms): 1 s on 4 vCPUs (Intel Xeon).", "Together these used 5.3 vCPU-minutes."]}}